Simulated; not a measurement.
{"formula": "Y2SnTe4", "space_group": "C2/m", "property": "effective masses", "method": {"name": "r²SCAN+rVV10 without spin–orbit coupling or phonons, as the bare bands' conductivity masses, averaged over each edge's carriers at 300 K", "program": "The DFT code and BoltzTraP2 26.3.1", "known_error": "In our tests against HSE06 with spin–orbit coupling, r²SCAN's mean masses were 8% off for the electrons of 12 semiconductors and 13% off for the holes of nine, which were mostly too light."}, "notes": ["A carrier's mass is the harmonic mean over directions.", "The distance to the next band is the least at one k-point, among the states within 0.1 eV of the edge.", "Spin–orbit coupling on its heavy atoms can change the masses markedly.", "Coordinates of k are in the reciprocal axes of the conventional cell.", "The remaining notes are on the crystal's structure and ground state.", "Without spin–orbit coupling, a narrow gap in r²SCAN+rVV10 of a compound of Sb, Te, Hg or Tl can be too wide as well as too narrow."], "values": {"electron_mass_mₑ": 0.34, "electron_masses_by_direction_mₑ": {"along a": 0.23, "along b": 0.4, "normal to the ab plane": 0.49}, "electron_density_of_states_mass_mₑ": 0.77, "effective_density_of_conduction_states_at_300_K_per_cm3": 1.7e+19, "conduction_bottom_at": "zone-boundary point k = (0.5, 0.5, −0.5)", "distance_to_the_next_conduction_band_eV": 0.51, "hole_mass_mₑ": 0.63, "hole_masses_by_direction_mₑ": {"at 31° from [101]": 0.54, "at 12° from [10−1]": 0.58, "along b": 0.81}, "hole_density_of_states_mass_mₑ": 0.83, "effective_density_of_valence_states_at_300_K_per_cm3": 1.9e+19, "valence_top_at": "zone-boundary point k = (1, 0, 0)", "distance_to_the_next_valence_band_eV": 0.54}, "structure": {"cell": {"a": 16.38, "b": 4.383, "c": 7.599, "beta": 115.83}, "sites": [["Y", "4i", 0.2619, 0, 0.2768], ["Sn", "2a", 0, 0, 0], ["Te", "4i", 0.1236, 0, 0.4558], ["Te", "4i", 0.3628, 0, 0.0177]], "relaxed_in": "r²SCAN+rVV10", "starting_structure": "a calculated one from the Alexandria database"}, "ground_state": {"method": "r²SCAN+rVV10", "program": "dft", "energy_above_hull_meV_per_atom": 55, "magnetic_order": "none"}, "run_times": {"this_property": ["r²SCAN+rVV10 single point with band energies, 5 runs (7 atoms, 96 k-points): from 11 s (bands at 72 k-points) to 20 s (bands at 265 k-points) on 16 vCPUs (AMD EPYC), summing to 78 s.", "r²SCAN+rVV10 single point with band energies (7 atoms, 96 k-points, bands at 1 k-point): 13 s on 4 vCPUs (AMD EPYC).", "BoltzTraP2, band interpolation and Boltzmann transport (7 atoms, 3 bands, 597 irreducible k-points): 6 s on 4 vCPUs (AMD EPYC).", "Together these used 22 vCPU-minutes."]}}